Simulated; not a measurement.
{"material": "LaAl₀.₂₅Sc₀.₇₅O₃/BiScO₃ on BiScO₃(001)", "family": "junctions of perovskite oxides", "design": {"substrate": "BiScO3", "face": "001", "first": "LaAl0.25Sc0.75O3", "second": "BiScO3"}, "junction": "LaAl₀.₂₅Sc₀.₇₅O₃/BiScO₃ on BiScO₃(001)", "structure": "perovskite", "substrate": "BiScO₃", "face": "(001)", "method": {"program": "dft", "version": "0.2.0 for most permittivities and relaxations of superlattices", "settings": "PAW at 520 eV. Each layer is relaxed in r²SCAN as a strained bulk crystal. Its band edges are those of a dielectric-dependent hybrid, which is PBE0 with its share of exact exchange set once to the inverse of the layer's electronic permittivity in r²SCAN. r²SCAN adds the shifts from a finer k-mesh and from spin–orbit coupling. The potentials at the atoms of an r²SCAN superlattice line up the two layers, whose middles are held while the interfaces relax, and the barriers are the mean of its two interfaces'."}, "check_against_measurements": {"summary": "The barrier for holes was compared with five measured junctions (Schafranek et al., 2011; Treske et al., 2015; Baniecki et al., 2017; Kim et al., 2019; Hoffmann et al., 2026), which are too few for a verdict. Two of the five are photoemission values that their authors think 0.3 and 0.4 eV too small, and two more junctions were left out since laboratories disagree. Its mean error was 0.58 eV in a value, more than the measured values' mean size of 0.34 eV, and 0.43 eV in a change between two junctions, which beats predicting no change (0.73 eV) only through one of the five. Two barriers calculated as 1.1 eV were measured as 0.16 and 0.30 eV, and one calculated as −0.54 eV as 0.15 eV. HSE06, which hadn't been chosen beforehand, did better on the same five, with 0.37 eV in a value and 0.16 eV in a change. The barrier for electrons did worse than predicting no change, with a mean error of 1.2 eV on six junctions, whose values were derived from valence offsets and gaps, or from tunnelling fits that their authors call underestimates (Kim et al., 2017 and 2019; Cho et al., 2021). Alloys and the gaps are unchecked.", "properties": {"barrier for holes": {"bar": "missed, with too few cases, an error in a change of 0.43 eV, against a bar of 0.35 and 0.73 for predicting no change, and an error in a value of 0.58 eV, against a bar of 0.17", "least_change_taken_as_resolved": "0.75 eV"}}, "failed": {"barrier for electrons": "an error in a change of 0.83 eV, against a bar of 0.13 and 0.27 for predicting no change"}}, "warnings": "An alloy is one small ordered cell, the interfaces are undoped, and the atoms don't vibrate. Whether a layer could be grown, or would relax its strain, separate or take another structure, is untested. Each bulk layer keeps a centre of inversion, so a ferroelectric is calculated unpolarised. The superlattice's free planes can polarise. In five junctions with a titanate, barring their moves in the plane changed the r²SCAN line-up by up to 0.05 eV. Relaxed in the DFT code's r²SCAN, eleven alloys' lattice constants lay from 0.1% below to 0.8% above the interpolated ones, so an alloy's strains can be out by that much. Two B cations in equal amounts are in rock-salt order, whose gap may be far from a random alloy's. The layers share an AO plane at one interface and a BO₂ plane at the other, and the barriers are the mean of the two. Those planes leave no charge even where the cations' valences differ, so any electron gas is left out.", "definitions": "The barrier for electrons is the second layer's conduction edge less the first's, and that for holes is the first's valence edge less the second's. Of the four methods, the last is the result, and the only one that the check against measurements speaks of. The substrate only sets the lattice in the plane. Strain is positive under tension, against a lattice that in an alloy is interpolated linearly between calculated ones.", "barriers_from_the_first_layer_into_the_second_eV": {"r²SCAN": {"electrons": -0.819, "holes": -0.437}, "HSE06": {"electrons": -1.242, "holes": -0.705}, "dielectric-dependent hybrid": {"electrons": -1.369, "holes": -0.9}, "that hybrid with spin–orbit coupling": {"electrons": -1.901, "holes": -0.862}}, "calculated_alignment": "straddling (type I)", "layers": [{"material": "LaAl₀.₂₅Sc₀.₇₅O₃", "is_an_ordered_model_of_an_alloy": true, "strains_along_the_cell_vectors_in_the_plane_percent": [1.01, 1.01], "principal_strains_in_the_plane_percent": [1.01, 1.01], "strain_along_the_growth_percent": -0.57, "mean_bonds_A": {"Al–O": 1.965, "Sc–O": 2.097}, "mean_B_O_B_angles_degrees": {"in the plane": 153.1, "across the plane": 151.0}, "electronic_permittivity_r2scan": 4.58, "share_of_exact_exchange": 0.218, "orbitals_of_the_edges_r2scan": {"valence": {"O 2p": 0.974, "La 5p": 0.009, "La 5d": 0.008}, "conduction": {"O 2p": 0.032, "Sc 3d": 0.549, "La 5d": 0.128, "La 4f": 0.289}}, "gap_eV": {"r²SCAN": 4.502, "HSE06": 5.826, "dielectric-dependent hybrid": 6.252, "that hybrid with spin–orbit coupling": 6.25}, "structure_before_relaxing_A": {"symbols": ["O", "O", "O", "O", "O", "O", "O", "O", "O", "O", "O", "O", "Al", "Sc", "Sc", "Sc", "La", "La", "La", "La"], "cell": [[5.697, 0.0, 0.0], [0.0, 5.697, 0.0], [0.0, 0.0, 7.929017]], "positions": [[1.281825, 1.566675, -0.198205], [4.130325, 1.281825, 0.198205], [1.566675, 4.415175, -0.198205], [4.415175, 4.130325, 0.198205], [0.28488, 0.0, 1.982254], [2.56362, 2.8485, 1.982254], [1.281825, 1.566675, 4.162713], [4.130325, 1.281825, 3.766304], [1.566675, 4.415175, 4.162713], [4.415175, 4.130325, 3.766304], [-0.28488, 0.0, 5.946762], [3.13338, 2.8485, 5.946762], [0.0, 0.0, 0.0], [2.8485, 2.8485, 0.0], [0.0, 0.0, 3.964508], [2.8485, 2.8485, 3.964508], [2.8485, 0.0, 1.982254], [0.0, 2.8485, 1.982254], [2.8485, 0.0, 5.946762], [0.0, 2.8485, 5.946762]]}, "structure_after_relaxing_A": {"symbols": ["O", "O", "O", "O", "O", "O", "O", "O", "O", "O", "O", "O", "Al", "Sc", "Sc", "Sc", "La", "La", "La", "La"], "cell": [[5.697, 0.0, 0.0], [0.0, 5.697, 0.0], [0.010971, -0.007544, 7.931171]], "positions": [[1.216896, 1.528398, 7.58682], [4.180696, 1.203967, 0.351355], [1.527275, 4.485488, 7.579816], [4.491075, 4.161058, 0.344351], [0.48302, 0.115968, 1.879454], [2.341178, 2.994634, 1.972355], [1.143135, 1.70649, 4.324382], [3.996036, 1.128869, 3.580964], [1.711935, 4.560586, 4.350207], [4.564836, 3.982965, 3.606789], [5.224951, -0.123513, 6.051717], [3.366793, 2.694821, 5.958816], [-0.0, 0.0, 0.0], [2.8485, 2.8485, 0.0], [0.005486, -0.003772, 3.965585], [2.853986, 2.844728, 3.965585], [2.888047, -0.187332, 1.93636], [-0.031932, 2.635946, 1.936823], [2.819924, 0.179787, 5.994811], [0.042903, 3.05351, 5.994348]]}}, {"material": "BiScO₃", "is_an_ordered_model_of_an_alloy": false, "strains_along_the_cell_vectors_in_the_plane_percent": [0.0, 0.0], "principal_strains_in_the_plane_percent": [0.0, 0.0], "strain_along_the_growth_percent": -0.16, "mean_bonds_A": {"Sc–O": 2.121}, "mean_B_O_B_angles_degrees": {"in the plane": 143.6, "across the plane": 142.8}, "electronic_permittivity_r2scan": 6.05, "share_of_exact_exchange": 0.165, "orbitals_of_the_edges_r2scan": {"valence": {"O 2p": 0.789, "Sc 4s": 0.006, "Sc 3d": 0.02, "Bi 6s": 0.156, "Bi 6p": 0.023}, "conduction": {"O 2s": 0.134, "O 2p": 0.118, "Sc 3s": 0.005, "Sc 4s": 0.014, "Sc 3d": 0.204, "Bi 6p": 0.523}}, "gap_eV": {"r²SCAN": 3.247, "HSE06": 3.88, "dielectric-dependent hybrid": 3.983, "that hybrid with spin–orbit coupling": 3.488}, "structure_before_relaxing_A": {"symbols": ["O", "O", "O", "O", "O", "O", "O", "O", "O", "O", "O", "O", "Sc", "Sc", "Sc", "Sc", "Bi", "Bi", "Bi", "Bi"], "cell": [[5.697, 0.0, 0.0], [0.0, 5.697, 0.0], [0.0, 0.0, 8.057]], "positions": [[1.281825, 1.566675, -0.201419], [4.130325, 1.281825, 0.201419], [1.566675, 4.415175, -0.201419], [4.415175, 4.130325, 0.201419], [0.284858, 0.0, 2.01425], [2.563642, 2.8485, 2.01425], [1.281825, 1.566675, 4.229919], [4.130325, 1.281825, 3.827081], [1.566675, 4.415175, 4.229919], [4.415175, 4.130325, 3.827081], [-0.284858, 0.0, 6.04275], [3.133358, 2.8485, 6.04275], [0.0, 0.0, 0.0], [2.8485, 2.8485, 0.0], [0.0, 0.0, 4.0285], [2.8485, 2.8485, 4.0285], [2.8485, 0.0, 2.01425], [0.0, 2.8485, 2.01425], [2.8485, 0.0, 6.04275], [0.0, 2.8485, 6.04275]]}, "structure_after_relaxing_A": {"symbols": ["O", "O", "O", "O", "O", "O", "O", "O", "O", "O", "O", "O", "Sc", "Sc", "Sc", "Sc", "Bi", "Bi", "Bi", "Bi"], "cell": [[5.697, 0.0, 0.0], [0.0, 5.697, 0.0], [0.0, 0.0, 8.04404]], "positions": [[1.068985, 1.7568, 7.595729], [3.917485, 1.0917, 0.448311], [1.779515, 4.6053, 7.595729], [4.628015, 3.9402, 0.448311], [0.65418, 0.176827, 2.01101], [2.19432, 3.025327, 2.01101], [1.068985, 1.7568, 4.470331], [3.917485, 1.0917, 3.573709], [1.779515, 4.6053, 4.470331], [4.628015, 3.9402, 3.573709], [5.04282, -0.176827, 6.03303], [3.50268, 2.671673, 6.03303], [0.0, -0.0, -0.0], [2.8485, 2.8485, -0.0], [0.0, -0.0, 4.02202], [2.8485, 2.8485, 4.02202], [2.891847, -0.20082, 2.01101], [-0.043347, 2.64768, 2.01101], [2.805153, 0.20082, 6.03303], [0.043347, 3.04932, 6.03303]]}}], "superlattice": {"thicknesses_A": {"BiScO₃": 22.1, "LaAl₀.₂₅Sc₀.₇₅O₃": 25.8}, "atoms_held": [1, 3, 6, 8, 11, 14, 17, 20, 23, 26, 29, 31, 34, 36, 39, 42, 45, 48, 51, 53, 56, 59, 63, 66, 70, 73, 76, 79, 82, 85, 89, 92, 95, 98, 102, 105, 108, 111, 115, 118], "structure_before_relaxing_A": {"symbols": ["O", "O", "O", "O", "O", "O", "O", "O", "O", "O", "O", "O", "O", "O", "O", "O", "O", "O", "O", "O", "O", "O", "O", "O", "O", "O", "O", "O", "O", "O", "O", "O", "O", "Sc", "Sc", "Sc", "Sc", "Sc", "Sc", "Sc", "Sc", "Sc", "Sc", "Sc", "Bi", "Bi", "Bi", "Bi", "Bi", "Bi", "Bi", "Bi", "Bi", "Bi", "Bi", "O", "O", "O", "O", "O", "O", "O", "O", "O", "O", "O", "O", "O", "O", "O", "O", "O", "O", "O", "O", "O", "O", "O", "O", "O", "O", "O", "O", "O", "O", "O", "O", "O", "O", "O", "O", "O", "O", "O", "Al", "Al", "Al", "Sc", "Sc", "Sc", "Sc", "Sc", "Sc", "Sc", "Sc", "Sc", "Sc", "La", "La", "La", "La", "La", "La", "La", "La", "La", "La", "La", "La", "La"], "cell": [[5.697, 0.0, 0.0], [0.0, 5.697, 0.0], [0.035656, -0.024518, 47.897416]], "positions": [[1.104641, 1.732282, 47.449105], [1.068985, 1.7568, 7.595729], [1.068985, 1.7568, 15.639769], [3.917485, 1.0917, 8.492351], [3.917485, 1.0917, 16.536391], [1.815171, 4.580782, 47.449105], [1.779515, 4.6053, 7.595729], [1.779515, 4.6053, 15.639769], [4.628015, 3.9402, 8.492351], [4.628015, 3.9402, 16.536391], [0.65418, 0.176827, 2.01101], [0.65418, 0.176827, 10.05505], [0.65418, 0.176827, 18.09909], [2.19432, 3.025327, 2.01101], [2.19432, 3.025327, 10.05505], [2.19432, 3.025327, 18.09909], [1.068985, 1.7568, 4.470331], [1.068985, 1.7568, 12.514371], [1.068985, 1.7568, 20.558411], [3.917485, 1.0917, 3.573709], [3.917485, 1.0917, 11.617749], [3.917485, 1.0917, 19.661789], [1.779515, 4.6053, 4.470331], [1.779515, 4.6053, 12.514371], [1.779515, 4.6053, 20.558411], [4.628015, 3.9402, 3.573709], [4.628015, 3.9402, 11.617749], [4.628015, 3.9402, 19.661789], [5.04282, 5.520173, 6.03303], [5.04282, 5.520173, 14.07707], [3.50268, 2.671673, 6.03303], [3.50268, 2.671673, 14.07707], [3.50268, 2.671673, 22.12111], [0.0, 0.0, 0.0], [5.697, 0.0, 8.04404], [5.697, 0.0, 16.08808], [2.8485, 2.8485, 8.04404], [2.8485, 2.8485, 16.08808], [5.697, 0.0, 4.02202], [5.697, 0.0, 12.06606], [5.697, 0.0, 20.1101], [2.8485, 2.8485, 4.02202], [2.8485, 2.8485, 12.06606], [2.8485, 2.8485, 20.1101], [2.891847, 5.49618, 2.01101], [2.891847, 5.49618, 10.05505], [2.891847, 5.49618, 18.09909], [5.653653, 2.64768, 2.01101], [5.653653, 2.64768, 10.05505], [5.653653, 2.64768, 18.09909], [2.805153, 0.20082, 6.03303], [2.805153, 0.20082, 14.07707], [0.043347, 3.04932, 6.03303], [0.043347, 3.04932, 14.07707], [0.043347, 3.04932, 22.12111], [1.208668, 1.534056, 23.759552], [1.219639, 1.526512, 31.690723], [1.23061, 1.518968, 39.621894], [4.183439, 1.202081, 24.455258], [4.19441, 1.194537, 32.386429], [4.205381, 1.186993, 40.3176], [4.180696, 1.203967, 0.351355], [1.519047, 4.491146, 23.752548], [1.530018, 4.483602, 31.683719], [1.540989, 4.476058, 39.61489], [4.493818, 4.159172, 24.448254], [4.504789, 4.151628, 32.379425], [4.51576, 4.144084, 40.310596], [4.491075, 4.161058, 0.344351], [0.485763, 0.114082, 25.983357], [0.496734, 0.106538, 33.914528], [0.507705, 0.098994, 41.845699], [2.343921, 2.992748, 26.076258], [2.354892, 2.985204, 34.007429], [2.365863, 2.97766, 41.9386], [1.145878, 1.704604, 28.428285], [1.156849, 1.69706, 36.359456], [1.16782, 1.689516, 44.290627], [3.998779, 1.126983, 27.684867], [4.00975, 1.119439, 35.616038], [4.020721, 1.111895, 43.547209], [1.714678, 4.5587, 28.45411], [1.725649, 4.551156, 36.385281], [1.73662, 4.543612, 44.316452], [4.567579, 3.981079, 27.710692], [4.57855, 3.973535, 35.641863], [4.589521, 3.965991, 43.573034], [5.216723, 5.579145, 22.224449], [5.227694, 5.571601, 30.15562], [5.238665, 5.564057, 38.086791], [5.249636, 5.556513, 46.017962], [3.369536, 2.692935, 30.062719], [3.380507, 2.685391, 37.99389], [3.391478, 2.677847, 45.925061], [5.699743, -0.001886, 24.103903], [5.710714, -0.00943, 32.035074], [5.721685, -0.016974, 39.966245], [2.851243, 2.846614, 24.103903], [2.862214, 2.83907, 32.035074], [2.873185, 2.831526, 39.966245], [2.8485, 2.8485, 0.0], [5.705229, -0.005658, 28.069488], [5.7162, -0.013202, 36.000659], [5.727171, -0.020746, 43.93183], [2.856729, 2.842842, 28.069488], [2.8677, 2.835298, 36.000659], [2.878671, 2.827754, 43.93183], [2.89079, 5.507782, 26.040263], [2.901761, 5.500238, 33.971434], [2.912732, 5.492694, 41.902605], [5.667811, 2.63406, 26.040726], [5.678782, 2.626516, 33.971897], [5.689753, 2.618972, 41.903068], [2.811696, 0.185445, 22.167543], [2.822667, 0.177901, 30.098714], [2.833638, 0.170357, 38.029885], [2.844609, 0.162813, 45.961056], [0.045646, 3.051624, 30.098251], [0.056617, 3.04408, 38.029422], [0.067588, 3.036536, 45.960593]]}, "structure_after_relaxing_A": {"symbols": ["O", "O", "O", "O", "O", "O", "O", "O", "O", "O", "O", "O", "O", "O", "O", "O", "O", "O", "O", "O", "O", "O", "O", "O", "O", "O", "O", "O", "O", "O", "O", "O", "O", "Sc", "Sc", "Sc", "Sc", "Sc", "Sc", "Sc", "Sc", "Sc", "Sc", "Sc", "Bi", "Bi", "Bi", "Bi", "Bi", "Bi", "Bi", "Bi", "Bi", "Bi", "Bi", "O", "O", "O", "O", "O", "O", "O", "O", "O", "O", "O", "O", "O", "O", "O", "O", "O", "O", "O", "O", "O", "O", "O", "O", "O", "O", "O", "O", "O", "O", "O", "O", "O", "O", "O", "O", "O", "O", "O", "Al", "Al", "Al", "Sc", "Sc", "Sc", "Sc", "Sc", "Sc", "Sc", "Sc", "Sc", "Sc", "La", "La", "La", "La", "La", "La", "La", "La", "La", "La", "La", "La", "La"], "cell": [[5.697, 0.0, 0.0], [0.0, 5.697, 0.0], [0.035656, -0.024518, 47.897416]], "positions": [[1.204695, 1.63551, 47.467383], [1.068985, 1.7568, 7.595729], [1.071479, 1.754949, 15.639835], [3.917485, 1.0917, 8.492351], [3.925019, 1.095416, 16.56461], [1.705186, 4.482181, 47.468118], [1.779515, 4.6053, 7.595729], [1.781523, 4.605385, 15.639295], [4.628015, 3.9402, 8.492351], [4.645395, 3.930326, 16.539425], [0.660344, 0.174867, 2.058003], [0.65418, 0.176827, 10.05505], [0.6525, 0.194845, 18.116943], [2.181488, 3.022377, 2.062122], [2.19432, 3.025327, 10.05505], [2.185852, 3.006968, 18.086676], [1.069595, 1.75676, 4.497724], [1.068985, 1.7568, 12.514371], [1.12565, 1.707796, 20.622121], [3.913386, 1.092711, 3.590135], [3.917485, 1.0917, 11.617749], [3.877336, 1.039235, 19.74602], [1.777525, 4.606599, 4.496832], [1.779515, 4.6053, 12.514371], [1.709717, 4.542974, 20.553298], [4.630438, 3.940123, 3.591519], [4.628015, 3.9402, 11.617749], [4.609845, 3.935624, 19.694926], [5.039287, 5.522764, 6.046453], [5.04282, 5.520173, 14.07707], [3.505308, 2.674725, 6.046741], [3.50268, 2.671673, 14.07707], [3.440235, 2.683517, 22.091236], [0.019282, 0.001433, 0.042772], [5.697, 0.0, 8.04404], [5.702094, 0.001207, 16.100048], [2.8485, 2.8485, 8.04404], [2.849769, 2.850004, 16.089508], [5.700921, 0.00387, 4.045228], [5.697, -0.0, 12.06606], [5.702376, -0.012886, 20.167149], [2.841689, 2.852236, 4.047231], [2.8485, 2.8485, 12.06606], [2.829305, 2.853274, 20.101134], [2.892346, 5.508188, 2.040012], [2.891847, 5.49618, 10.05505], [2.885775, 5.509031, 18.128041], [5.645787, 2.659137, 2.038051], [5.653653, 2.64768, 10.05505], [5.65286, 2.652797, 18.108335], [2.803281, 0.206669, 6.048518], [2.805153, 0.20082, 14.07707], [0.043201, 3.05525, 6.047936], [0.043347, 3.04932, 14.07707], [0.075621, 3.042681, 22.168428], [1.141734, 1.593177, 23.715484], [1.219639, 1.526512, 31.690723], [1.231875, 1.518845, 39.610409], [4.132902, 1.187281, 24.448952], [4.19441, 1.194537, 32.386429], [4.205414, 1.1884, 40.3017], [3.910495, 1.060829, 0.44483], [1.531388, 4.527854, 23.764849], [1.530018, 4.483602, 31.683719], [1.539208, 4.473246, 39.606139], [4.479806, 4.171647, 24.460216], [4.504789, 4.151628, 32.379425], [4.511165, 4.145925, 40.295027], [4.62553, 3.91125, 0.443826], [0.477439, 0.142856, 25.96015], [0.496734, 0.106538, 33.914528], [0.50985, 0.09674, 41.815221], [2.347115, 2.974738, 26.052585], [2.354892, 2.985204, 34.007429], [2.360568, 2.975988, 41.927409], [1.147607, 1.704205, 28.424179], [1.156849, 1.69706, 36.359456], [1.195099, 1.6645, 44.271113], [3.997897, 1.128162, 27.689549], [4.00975, 1.119439, 35.616038], [4.040838, 1.139645, 43.500587], [1.715476, 4.562438, 28.434833], [1.725649, 4.551156, 36.385281], [1.714331, 4.525483, 44.286611], [4.567154, 3.98437, 27.695952], [4.57855, 3.973535, 35.641863], [4.568209, 3.982437, 43.509013], [5.198539, 5.572031, 22.212296], [5.228239, 5.570349, 30.150477], [5.238665, 5.564057, 38.086791], [5.181123, 5.511285, 45.926363], [3.36651, 2.697965, 30.057011], [3.380507, 2.685391, 37.99389], [3.429936, 2.661815, 45.943499], [5.666257, -0.006256, 24.08359], [5.710714, -0.00943, 32.035074], [5.721274, -0.016149, 39.951594], [2.867061, 2.871602, 24.073854], [2.862214, 2.83907, 32.035074], [2.871726, 2.831373, 39.959778], [2.819456, 2.849404, 0.052274], [5.701382, -0.001695, 28.061773], [5.7162, -0.013202, 36.000659], [5.722276, -0.020687, 43.875271], [2.856832, 2.842423, 28.057241], [2.8677, 2.835298, 36.000659], [2.889431, 2.83737, 43.921039], [2.882555, 5.507586, 26.048828], [2.901761, 5.500238, 33.971434], [2.914852, 5.493479, 41.882376], [5.666666, 2.634113, 26.013747], [5.678782, 2.626516, 33.971897], [5.689908, 2.624009, 41.875433], [2.805272, 0.2025, 22.165357], [2.820377, 0.179039, 30.093462], [2.833638, 0.170357, 38.029885], [2.82796, 0.209267, 45.90827], [0.044732, 3.050855, 30.092805], [0.056617, 3.04408, 38.029422], [0.085579, 3.060489, 45.902916]]}}, "run_times": ["r²SCAN relaxation of a strained layer in the DFT code, 4 runs (20 atoms): 30 to 96 s each on 16 vCPUs (AMD EPYC, Intel Xeon).", "r²SCAN bands and permittivity of a strained layer in the DFT code, 2 runs (20 atoms): 56 to 184 s each on 16 vCPUs (AMD EPYC, Intel Xeon).", "r²SCAN, HSE06, dielectric-dependent hybrid and spin–orbit levels of a strained layer in the DFT code, 2 runs (20 atoms): 266 to 326 s each on 16 vCPUs (Intel Xeon).", "r²SCAN relaxation of the superlattice (120 atoms): 256 s on 16 vCPUs (Intel Xeon)."]}